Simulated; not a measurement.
{"formula": "Y4SiAsTe2", "space_group": "P2/m", "property": "orbital make-up of the electronic states", "method": {"name": "r²SCAN+rVV10, with Löwdin's projections of the states", "program": "our DFT code", "known_error": "In our tests on 61 crystals, our DFT code and VASP agreed within 0.05 eV on a centre and 1 point on a share nine times in ten, but another choice of orbitals often changes a share by 10 to 60% of itself, and typically moves a centre by 0.1 eV, or by 0.3 for an early metal's d and 0.7 for a metal's p."}, "notes": ["Our DFT code projects the states on free atoms' orbitals, made orthogonal by Löwdin's method, and our own script averages over energy, so counts and shares are approximate.", "A shell's centre is the mean energy of the middle 80% of its filled states, over all its element's atoms, and its marks are the means around their 10% and 90% points. Its count includes its share of the bonds, so a formally empty shell has one too.", "Energies are from the Fermi level, and states are counted down to −17 eV. A shell may have gaps between its marks, so its centre is a mean and needn't be a level. Weight in a distant band can pull a mark far out, and the centre too.", "Densities of states are of both spins, and are converged to about 5%, except beside narrow peaks and in dips. Those at the Fermi level are averaged over about 0.1 eV, so beside a steep edge they take in its tail.", "The rest of the states lies in shells that aren't named, such as most elements' outer s, or in no orbital, as between the atoms. Most metals' empty p shells aren't projected on, so their neighbours' counts and shares take in part of that weight.", "The d shell of Y is wide enough to take in part of the neighbours' states, so its weight in the filled states and at the Fermi level can be too high.", "These states are calculated without spin–orbit coupling, which would split Te 5p."], "values": {"filled_shells": {"Y 4d": {"electrons_per_atom": 2.0, "centre_eV": null, "lower_mark_eV": null, "upper_mark_eV": -0.9}, "Si 3p": {"electrons_per_atom": 3.3, "centre_eV": -1.89, "lower_mark_eV": -3.5, "upper_mark_eV": -1.3}, "As 4s": {"electrons_per_atom": 1.5, "centre_eV": -11.22, "lower_mark_eV": -11.3, "upper_mark_eV": -10.9}, "As 4p": {"electrons_per_atom": 4.0, "centre_eV": -3.13, "lower_mark_eV": -4.4, "upper_mark_eV": -2.2}, "Te 5s": {"electrons_per_atom": 1.6, "centre_eV": -12.31, "lower_mark_eV": -12.7, "upper_mark_eV": -11.7}, "Te 5p": {"electrons_per_atom": 4.6, "centre_eV": -3.94, "lower_mark_eV": -5.1, "upper_mark_eV": -2.6}}, "states_at_the_fermi_level_per_eV_per_atom": 0.27, "mean_states_per_eV_per_atom_in_ranges_from_the_fermi_level": {"−1.5 to 0 eV": 0.19, "−0.3 to 0 eV": 0.22, "0 to 0.3 eV": 0.35, "0 to 1.5 eV": 0.44}, "shares_at_the_fermi_level_percent": {"Y 4d": 83, "Te 5p": 6, "Si 3p": 4, "As 4p": 2, "the rest": 5}, "states_at_the_fermi_level_per_eV_per_atom_of_its_element": {"Y 4d": 0.44, "Si 3p": 0.085, "As 4s": 0.002, "As 4p": 0.05, "Te 5s": 0.002, "Te 5p": 0.064}}, "structure": {"cell": {"a": 7.281, "b": 4.203, "c": 7.442, "beta": 108.94}, "sites": [["Y", "2m", 0.2564, 0, 0.7813], ["Y", "2n", 0.236, 0.5, 0.2191], ["Si", "1a", 0, 0, 0], ["As", "1e", 0.5, 0.5, 0], ["Te", "1f", 0, 0.5, 0.5], ["Te", "1g", 0.5, 0, 0.5]], "relaxed_in": "r²SCAN+rVV10", "starting_structure": "a calculated one from the Alexandria database"}, "ground_state": {"method": "r²SCAN+rVV10", "program": "our DFT code", "energy_above_hull_meV_per_atom": 0, "magnetic_order": "none"}, "notes_on_the_results": {"notes": ["Part of Y 4d lies far down, among the s bands, which pull its lower mark down to −8.4 eV, and can pull its centre too, which comes out at −3.12 eV, so neither is given as a value.", "Within 1.5 eV of the Fermi level the density of states, per eV and atom and averaged over about 0.1 eV, is highest (0.71) at the lower end of that range. Within 1.5 eV of the Fermi level it is lowest (0.060) at −0.80 eV."]}, "run_times": {"this_property": ["Our DFT code, r²SCAN+rVV10 single point with density of states (8 atoms, 225 k-points, 1,600-point k-mesh for the density of states): 39 s on 16 vCPUs (AMD EPYC)."]}}